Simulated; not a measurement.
{"formula": "La2Zn4InAl3", "space_group": "P-4m2", "property": "relaxed structure and formation energy", "method": {"name": "r²SCAN", "program": "dft", "known_error": "On alloys and other crystals with few anions or none in our tests, it missed measured formation enthalpies by 0.05 eV per atom and volumes by 1.5% on average. Its competing phases and elements may have used any of our builds. Put on one zero, their energies agreed within 0.13 meV per atom in nine of ten, but about one magnetic run in fifty ended in another state."}, "notes": ["A learned potential took the relaxation's first steps, and DFT finished it. No distortion of lower symmetry was looked for, except any that an order of spins or orbitals brings, so the crystal may be unstable against one.", "The hull is built from a list of measured and predicted phases of these elements, in the same method. Most of those were relaxed by a learned potential and then loosely by DFT, which in a few left the potential's cell as it was.", "The states at the Fermi level are averaged over about 0.1 eV.", "A label such as Zn1 counts that element's sites, in the structure's order.", "Our list of phases has no other structure of this formula, so none was compared."], "values": {"formation_energy_eV_per_atom": -0.479, "energy_above_hull_meV_per_atom": 29, "cohesive_energy_eV_per_atom": 3.17, "band_gap_eV": 0.0, "states_at_fermi_level_per_eV_per_atom": 0.29, "unenhanced_sommerfeld_coefficient_mJ_per_K2_per_mol_of_atoms": 0.69, "density_g_per_cm3": 5.93, "volume_Å3_per_atom": 20.6, "magnetic_order": "none", "dimensions_of_bonding": 3, "is_polar": false, "nearest_neighbours_Å": {"Zn–Al": 2.49, "Zn–In": 2.69, "La–Al": 3.32}, "neighbours": {"La": "6 Al (4 at 3.32 and 2 at 3.58 Å), 8 Zn (4 at 3.32 and 4 at 3.39 Å) and 2 In at 3.58 Å", "Zn1 and Zn2": "4 Al at 2.57 Å, 4 Zn at 3.08 Å and 4 La at 3.39 Å [distorted cuboctahedron]", "Zn3": "3 Al (1 at 2.49 and 2 at 2.69 Å), 2 In at 2.69 Å and 4 La at 3.32 Å", "In": "4 Zn at 2.69 Å, 4 Al at 3.08 Å and 4 La at 3.58 Å [distorted cuboctahedron]", "Al1": "4 Zn at 2.69 Å, 4 In at 3.08 Å and 4 La at 3.58 Å [distorted cuboctahedron]", "Al2": "5 Zn (1 at 2.49 and 4 at 2.57 Å) and 4 La at 3.32 Å"}, "lowest_mixture_of_other_formulas": [{"formula": "LaZn2Al2", "space_group": "I4/mmm", "share_of_atoms": 0.75, "formation_energy_eV_per_atom": -0.507, "structure_is_from": "the Materials Project"}, {"formula": "LaZn2In2", "space_group": "I4/mmm", "share_of_atoms": 0.25, "formation_energy_eV_per_atom": -0.514, "structure_is_by_analogy": true}], "energy_above_that_mixture_meV_per_atom": 29}, "structure": {"cell": {"a": 4.349, "c": 10.888}, "sites": [["La", "2g", 0, 0.5, 0.2393], ["Zn", "1a", 0, 0, 0], ["Zn", "1b", 0.5, 0.5, 0], ["Zn", "2g", 0, 0.5, 0.6455], ["In", "1c", 0.5, 0.5, 0.5], ["Al", "1d", 0, 0, 0.5], ["Al", "2g", 0, 0.5, 0.8744]], "relaxed_in": "r²SCAN", "before_relaxation": {"source": "a calculated one from the Alexandria database", "space_group": "P-4m2", "cell": {"a": 4.379, "c": 10.913}, "sites": [["La", "2g", 0, 0.5, 0.2399], ["Zn", "1a", 0, 0, 0], ["Zn", "1b", 0.5, 0.5, 0], ["Zn", "2g", 0, 0.5, 0.6461], ["In", "1c", 0.5, 0.5, 0.5], ["Al", "1d", 0, 0, 0.5], ["Al", "2g", 0, 0.5, 0.8736]]}}, "notes_on_the_results": {"notes": ["The formation energy is relative to double hcp La, hcp Zn, tetragonal In and fcc Al.", "No lower state came from starting with parallel or opposed spins."]}, "run_times": {"relaxation_and_ground_state": ["The learned potential PET-MAD, first guess at the structure, which DFT may not use (10 atoms): 19 s on 4 vCPUs (AMD EPYC).", "r²SCAN single point, 8 runs (10 atoms): from 10 s (192 k-points, light settings) to 29 s (192 k-points, spin-polarised, light settings) on 4 vCPUs (AMD EPYC), summing to 2.2 min.", "r²SCAN single point, 4 runs (20 atoms, spin-polarised, light settings): from 11 s to 17 s (both of those: 96 k-points) on 16 vCPUs (AMD EPYC), summing to 52 s.", "r²SCAN relaxation, 2 runs (10 atoms, 5 steps): 10 s (196 k-points) and 16 s (432 k-points) on 16 vCPUs (AMD EPYC).", "r²SCAN single point with band energies (10 atoms, 256 k-points, bands at 121 k-points): 12 s on 16 vCPUs (AMD EPYC).", "Together these used 34 vCPU-minutes."]}}